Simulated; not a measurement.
{"formula": "Sr4Hf1.429Ti1.571O10", "space_group": "I4/mmm", "property": "random alloy", "of": {"alloy": "Sr4(Hf1-xTix)3O10", "x": 0.524}, "method": {"name": "r²SCAN on a special quasirandom cell of 119 atoms, at 0 K and without the entropy of mixing; the gap is HSE06's without spin–orbit coupling, self-consistent on one k-point, plus what a dense mesh adds in the end members, and with degenerate band edges averaged", "program": "The DFT code, and icet 4.0 for the arrangement", "known_error": "In our tests on 25 oxides of early transition metals to which it gave 2 to 4 eV, HSE06 missed the measured gap, mostly an edge of absorption, by 0.4 eV on average, and was usually too wide; in 15 alloys, mostly of tetrahedral semiconductors, its bowing was 0.2 eV off on average."}, "notes": ["The distances are means over each shared site's 6 nearest atoms.", "Hf is spread evenly over 2 kinds of site, though real atoms may prefer one.", "The formation energy is relative to fcc Sr (ferromagnetic in r²SCAN, unlike the real metal; the moments lower that metal by about 8 meV per Sr atom), hcp Hf, ω-Ti (lower in r²SCAN than its usual form) and O₂ molecules.", "Coordinates of k are in the reciprocal axes of the conventional cell."], "values": {"band_gap_eV": 3.95, "band_gap_with_spin_orbit_eV": 3.94, "gap_type": "indirect", "valence_top_at": "zone-boundary point k = (0.5, 0.5, 0)", "conduction_bottom_at": "Γ", "least_direct_gap_eV": 4.24, "bowing_at_this_x_eV": 1.31, "end_members_gaps_in_this_structure_eV": {"Sr4Hf3O10": 5.29, "Sr4Ti3O10": 3.36}, "mixing_energy_meV_per_atom": 4.2, "interaction_parameter_eV_per_shared_site": 0.096, "formation_energy_eV_per_atom": -3.47, "density_g_per_cm3": 6.1, "volume_Å3_per_atom": 13.47, "volume_above_vegards_law_percent": -0.2, "mean_nearest_neighbour_distances_Å": {"Hf–O": 2.06, "Ti–O": 1.97}}, "structure": {"cell": {"a": 4.007, "c": 28.518}, "sites": [["Sr", "4e", 0, 0, 0.2966], ["Sr", "4e", 0, 0, 0.4313], [{"Hf": 0.476, "Ti": 0.524}, "2a", 0, 0, 0], [{"Hf": 0.476, "Ti": 0.524}, "4e", 0, 0, 0.1408], ["O", "4c", 0, 0.5, 0], ["O", "4e", 0, 0, 0.0696], ["O", "4e", 0, 0, 0.2107], ["O", "8g", 0, 0.5, 0.1397]], "relaxed_in": "r²SCAN", "starting_structure": "one between the relaxed Sr4Hf3O10 and Sr4Ti3O10, both begun in the structure of Sr4Hf3O10, which is a calculated one from the Materials Cloud three-dimensional crystals database, as copied in the data set Massive Atomic Diversity"}, "ground_state": {"method": "r²SCAN", "program": "dft", "energy_above_hull_meV_per_atom": 24}, "notes_on_the_results": {"notes": ["By a learned potential, Sr4Hf3O10 would distort in this structure and gain 16 meV per atom. Its energy and volume leave that out, while the alloy's cell was free to distort, so the mixing energy may be too low, and the departure from Vegard's law may be the distortion's.", "Among measured and predicted phases the hull is of SrHfO3 (Pnma), Sr3Ti2O7 (I4/mmm) and Sr2TiO4 (I4/mmm), and lies 20 meV per atom below the end members in this structure, from which the mixing energy is taken.", "The structure is the supercell's average, in Sr4Hf3O10's symmetry, and the atoms lie up to 0.51 Å from its sites. A learned potential took the relaxation's first steps, and DFT finished it."]}, "run_times": {"this_property": ["r²SCAN single point, 3 runs (17 atoms): from 6 s (25 k-points) to 12 s (49 k-points, spin-polarised) on 4 vCPUs (AMD EPYC), summing to 29 s.", "r²SCAN relaxation (17 atoms, 49 k-points, 4 steps): 10 s on 4 vCPUs (AMD EPYC).", "r²SCAN single point with band energies, 2 runs (17 atoms, 49 k-points): 7 s (bands at 7 k-points) and 12 s (bands at 34 k-points) on 4 vCPUs (AMD EPYC).", "r²SCAN+SOC single point with band energies (17 atoms, 25 k-points, bands at 9 k-points): 7 s on 16 vCPUs (AMD EPYC).", "The learned potential PET-MAD, first guess at the structure, which DFT may not use (17 atoms): 13 s on 4 vCPUs (Intel Xeon).", "r²SCAN single point, 4 runs (17 atoms): from 12 s to 16 s (both of those: 56 k-points) on 4 vCPUs (AMD EPYC), summing to 56 s.", "r²SCAN relaxation (17 atoms, 49 k-points, 4 steps): 10 s on 4 vCPUs (Intel Xeon).", "r²SCAN relaxation (119 atoms, 2×2×2 k-mesh, 6 steps): 2.0 min on 16 vCPUs (AMD EPYC).", "r²SCAN single point with band energies, 4 runs (17 atoms): from 6 s (7 k-points, bands at 2 k-points) to 16 s (49 k-points, bands at 44 k-points) on 4 vCPUs (AMD EPYC), summing to 38 s.", "r²SCAN single point with band energies (119 atoms, 1 k-point, bands at 3 k-points): 26 s on 16 vCPUs (AMD EPYC).", "The learned potential PET-MAD, relaxations of the shaken end members, with the choice of their supercell (119 atoms): 99 s on 4 vCPUs (Intel Xeon).", "HSE06 single point with band energies, 4 runs (17 atoms, bands at 2 k-points): from 12 s (49 k-points) to 24 s (7 k-points) on 16 vCPUs (AMD EPYC), summing to 74 s.", "icet and the learned potential PET-MAD, search for a special quasirandom structure, and its relaxation to start DFT from (119 atoms): 92 s on 4 vCPUs (Intel Xeon).", "r²SCAN+SOC single point with band energies, 2 runs (17 atoms, 7 k-points, bands at 2 k-points): 13 to 21 s each on 4 vCPUs (AMD EPYC).", "HSE06 single point with unfolded bands (119 atoms, 1 k-point, bands at 2 k-points): 32 min on 16 vCPUs (AMD EPYC).", "Together these used 10 vCPU-hours.", "Of these, the runs added for a random alloy's supercell (methods run: r²SCAN, a learned potential, HSE06, r²SCAN+SOC) used 10 vCPU-hours.", "A calculation may also rest on runs that weren't added for it.", "Its runs, timed or not, include those on its pure end members."]}}